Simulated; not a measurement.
{"formula": "Sr3SnO", "space_group": "Pm-3m", "property": "point defect", "of": {"defect": "interstitial O"}, "method": {"name": "HSE06 supercell at one k-point, with the atoms held where r²SCAN+rVV10 left them after a search in PBEsol, and corrected for its size", "program": "VASP 6.6.1, with our DFT code for the band gap and the permittivities, and pydefect 0.10.1 for the correction", "known_error": "This sort of defect wasn't checked systematically, but donors' levels deeper than 0.1 eV were 0.3 eV from measured ones on average, and anion vacancies' 0.5 eV; those tests had no host whose gap r²SCAN closes."}, "notes": ["Only its likeliest places were calculated, so a lower one may have been missed. Only the nearest neighbours are listed, so longer bonds may be left out.", "The values leave out spin–orbit coupling."], "caution": "Some of these results are doubtful; see the notes after them.", "values": {"host_band_gap_eV": 0.16, "stable_charges": [0], "further_charges_may_be_stable": true, "transition_levels": []}, "structure": {"cell": {"a": 5.121}, "sites": [["Sr", "3c", 0, 0.5, 0.5], ["Sn", "1a", 0, 0, 0], ["O", "1b", 0.5, 0.5, 0.5]], "relaxed_in": "r²SCAN+rVV10", "starting_structure": "a calculated one from the Materials Project"}, "ground_state": {"method": "r²SCAN+rVV10", "program": "our DFT code", "energy_above_hull_meV_per_atom": 0, "magnetic_order": "none"}, "notes_on_the_results": {"notes": ["Charges from 0 to −2 were calculated, in a supercell of 50 atoms whose images lie 11.5 Å apart. There, at one mean-value k-point, away from Γ, VASP relaxed ten defect structures with PBEsol, and then, with r²SCAN+rVV10, the best at each charge that the defect held. A relaxation stops, often at its first step in the second functional, once it is predicted to gain under 4 meV more in the first or 8 meV in the second, and that gain is counted. One that runs out of steps may have up to 50 meV left. The size correction (after Kumagai and Oba) uses a static permittivity of 47, from our DFT code's perturbation theory with r²SCAN. That functional gives this crystal next to no gap, so the permittivity is a rough one, from a coarse k-mesh that avoids the points of high symmetry.", "VASP then ran HSE06 on two of the defect's structures and on the perfect cell, with the atoms held. Those are the states that were stable in r²SCAN or might become so, and the hybrid hasn't tested any other charge. The valence-band top is the perfect cell's highest level, moved by r²SCAN's step from its k-point to the true top, and the gap of 0.2 eV is HSE06's by our DFT code.", "The defect is neutral at every Fermi level, with no level found in the gap. No positive state was found to be stable in the gap. No negative state was found to be stable in the gap (though the crossing (0/−1) lies only 0.46 eV inside the conduction band).", "Counting from the valence-band top, the study from r²SCAN+rVV10's energies, in the same gap, has no level in the gap.", "At a charge of 0, it has 1 Sn at 2.22 Å and 4 Sr at 2.48 to 2.52 Å.", "No run was made at a positive charge, since the search stops where PBEsol shows no level of the defect's own for more holes, so such a state isn't ruled out.", "In r²SCAN+rVV10 the crystal's bands meet or nearly do, so its step to the valence-band top is rough.", "The remaining notes are on the crystal's structure and ground state.", "The ground state's bands, in r²SCAN+rVV10, touch or overlap only slightly, and that functional can close a real gap."]}, "run_times": {"this_property": ["Our DFT code, r²SCAN single point, 2 runs (5 atoms): 6 s (5×5×5 k-mesh) and 9 s (686 k-points) on 4 vCPUs (AMD EPYC).", "Our DFT code, r²SCAN single point with band energies, 4 runs (5 atoms): from 5 s (128 k-points, bands at 4 k-points) to 22 s (500 k-points, bands at 204 k-points) on 4 vCPUs (AMD EPYC), summing to 47 s.", "Our DFT code, HSE06 single point (5 atoms, 108 k-points): 8 s on 16 vCPUs (AMD EPYC).", "Our DFT code, HSE06 single point with band energies, 3 runs (5 atoms, 108 k-points, bands at 2 k-points): 16 to 23 s each on 16 vCPUs (AMD EPYC), summing to 59 s.", "Our DFT code, r²SCAN DFPT permittivity and Born charges with their ground state (5 atoms, 54 k-points): 31 s on 4 vCPUs (AMD EPYC).", "Our DFT code, r²SCAN DFPT Γ-point phonons with their ground state (5 atoms, 54 k-points): 1.8 min on 4 vCPUs (AMD EPYC).", "pydefect, finite-size charge corrections, 8 runs: 2 to 4 s each on 4 vCPUs, summing to 21 s.", "Its runs, timed or not, include those on the perfect crystal, and the semilocal search for the defect's structures."]}}